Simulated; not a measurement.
{"formula": "Cr4GaSnN2", "space_group": "P-6m2", "property": "altermagnetism and spin splitting", "method": {"name": "r²SCAN", "program": "dft", "known_error": "Its classing of a given order agreed with a second analysis for all 137 antiferromagnets in our tests, so it is as sure as the calculated order and structure."}, "notes": ["The values leave out spin–orbit coupling.", "The remaining notes are on the crystal's structure and ground state.", "r²SCAN can give a metal moments that are too large, or that the real one lacks, and can choose the wrong order.", "r²SCAN's large moments on Cr made several metals' volumes over 5% too large in our tests."], "structure": {"cell": {"a": 3.05, "c": 12.663}, "sites": [["Cr", "2g", 0, 0, 0.323], ["Cr", "2h", "1/3", "2/3", 0.1626], ["Ga", "1a", 0, 0, 0], ["Sn", "1d", "1/3", "2/3", 0.5], ["N", "2i", "2/3", "1/3", 0.2357]], "relaxed_in": "r²SCAN", "starting_structure": "a calculated one from the Open Quantum Materials Database"}, "values": {"is_altermagnet": false, "largest_spin_moment_within_a_sphere_μB": 2.65, "best_other_order_less_best_altermagnet_meV_per_magnetic_atom": -18}, "ground_state": {"method": "r²SCAN", "program": "dft", "energy_above_hull_meV_per_atom": 140, "magnetic_order": "antiferromagnetic"}, "notes_on_the_results": {"notes": ["In the calculated order, spins are opposed in all of the Cr1–Cr2 pairs at 2.69 Å and in none of the Cr1–Cr1 pairs at 3.05 Å. An element's sites are numbered as they come in the structure. The real crystal's pattern can be another.", "It isn't an altermagnet, since a translation takes one spin's atoms to the other's, which makes the two spins' bands the same at every k-point. Of the orders that were searched, the best altermagnet lies 18 meV per Cr higher. That compares the best order of each sort on the structure and k-points of the search's rougher runs, and so leaves out what each gains by relaxing."]}}